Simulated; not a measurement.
{"formula": "TlHgNpBr6", "space_group": "P312", "property": "refractive index and optical absorption", "method": {"name": "r²SCAN+rVV10 by independent particles, moved to HSE06's gap, without excitons, local fields, phonons or spin–orbit coupling", "program": "dft", "known_error": "We have no test on magnets, and in our tests on 54 other crystals with direct gaps over 1.2 eV, it missed the refractive index measured below the gap by 3% on average."}, "notes": ["Spin–orbit coupling, which is left out, splits a partly filled f shell, and may change the gap and this spectrum markedly.", "The onsets share the error of HSE06's gap. We have no test on such magnets, and in our tests on four magnetic dioxides of actinides HSE06 missed the measured gap by 0.3 eV on average.", "The remaining notes are on the crystal's structure and ground state.", "A partly filled 5f shell has several states in r²SCAN, and a calculation can end in one that is up to 0.1 eV per atom above the lowest, with another gap and another ranking of the magnetic orders.", "The ground state's moments on neptunium are the spins alone, without the orbital moments that spin–orbit coupling brings. The real moments on neptunium, and their order, may be quite different, or they may vanish.", "r²SCAN puts the filled 5f levels of neptunium too high and the empty ones too low, so the real gap may be much wider than r²SCAN's, as it was by 1.5 to 2 eV in our tests of three dioxides.", "With spin–orbit coupling a gap in r²SCAN+rVV10 is usually too narrow, so it needn't be nearer the real one than the gap without.", "r²SCAN+rVV10 can choose the wrong magnetic order, or give one to a crystal that really has none."], "caution": "The crystal's structure or ground state is in some doubt; see the notes after the results.", "values": {"refractive_index_at_long_wavelengths": 2.17, "electronic_permittivity": 4.72, "refractive_index_at_589_nm": 2.51, "refractive_index_at_589_nm_by_polarisation": {"across c": 2.29, "along c": 2.96}, "birefringence_at_long_wavelengths": 0.01, "birefringence_at_589_nm": 0.673, "abbe_number": null, "onset_of_direct_absorption_at_1_per_μm_eV": 1.83, "onset_above_band_gap_eV": 0.01, "onset_of_direct_absorption_at_10_per_μm_eV": 2.17, "direct_absorption_at_589_nm_per_μm": 9.1, "efficiency_of_an_ideal_solar_cell_0.5_μm_thick_by_direct_absorption_percent": 25.9}, "structure": {"cell": {"a": 7.401, "c": 6.494}, "sites": [["Tl", "1a", 0, 0, 0], ["Hg", "1d", "1/3", "2/3", 0.5], ["Np", "1e", "2/3", "1/3", 0], ["Br", "6l", 0.3655, 0.0035, 0.7382]], "relaxed_in": "r²SCAN+rVV10", "starting_structure": "a calculated one from the Alexandria database"}, "ground_state": {"method": "r²SCAN+rVV10", "program": "dft", "energy_above_hull_meV_per_atom": 132, "magnetic_order": "antiferromagnetic", "kind_of_order_is_decided_in_this_method": false}, "notes_on_the_results": {"notes": ["Every transition is moved up by 1.09 eV, which makes the least direct gap 1.83 eV, as in HSE06. That is also its band gap, to within 0.02 eV.", "The transition across r²SCAN+rVV10's least direct gap is weak: its Kane energy 2|p|²/m is 0.08 eV, as a mean over polarisations (0.11 across c and 0.00 along c). The first transition at that point whose mean Kane energy is 1 eV or more lies 2.85 eV higher.", "Some polarisation reaches 1 per μm at 1.83 eV, and at 2.02 eV all of them do, a spread of 0.20 eV. By axis, it is first reached at 1.83 eV across c and 2.02 eV along c.", "Up to 9 eV, the mean ε₂, smoothed by 0.1 eV, has 5 peaks, of which the lowest in energy and the most prominent are 3.1 at 2.4 eV, 1.5 at 3.2 eV, 3.2 at 4.7 eV and 6.3 at 6.6 eV.", "Light of 589 nm lies above the direct gap, so the index there is the real part of a complex one, which we haven't tested and which can change fast with the wavelength. The mean index doesn't rise from 656 nm to 486, where it is 2.60 and 1.60, so it has no Abbe number.", "The mean indices, the absorption, its onsets and the efficiency are from n and k averaged over the three principal polarisations, whose permittivities are the eigenvalues of the complex tensor. The electronic permittivity is the mean of those eigenvalues in the static limit, and so needn't be the mean index squared. At 589 nm the three polarisations have indices of 2.29, 2.29 and 2.96, and coefficients 4πk/λ of 7.9, 7.9 and 12 per μm. Where the polarisations differ much, a real film or powder can be far from their mean, depending on its grains' size and orientation.", "Sunlight (AM1.5G) offers 19.1 mA/cm² above the band gap of 1.82 eV, of which a film 500 nm thick on a mirror, with no reflection at its front, absorbs 18.5. With only the radiative loss of a perfect absorber with that gap, a film's efficiency would be 25.9%. That is as uncertain as the absorption near the edge.", "The shift exceeds the gap that it corrects, so the strength of the absorption near the edge is uncertain. Where that absorption is strong, the index is uncertain too, even at long wavelengths. A first run for the transitions at the least direct gap, which isn't listed, settled in another electronic state. It was repeated from the ground state's saved density, and its time includes finding that density again. That density is from an SCF without the optical output, with a smearing of 0.05 eV, starting moments of up to 3.72 μB (the ground state's reach 3.72) and the setting mixing: {negative_modes: turned}. The listed iterations are the optical run's alone. In a magnet one shift for all transitions is crude, and those within an ion's own shell, which colour many such crystals, are missing. With Tl and Np, spin–orbit coupling could lower the edge by anything from almost nothing to about 1.2 eV, and no value from this spectrum is corrected for that. If p, d or f levels of Tl, Hg and Np form a band edge, spin–orbit coupling mixes them, which can brighten a weak or forbidden transition, though not one that parity forbids, and can shrink the spread between polarisations. r²SCAN+rVV10 misplaces the f levels of Np, so the transitions from or to them are unreliable.", "The remaining notes are on the crystal's structure and ground state.", "The crystal's relaxation moved far from the starting structure.", "The magnetic order is undecided, since the lowest states are too close to rank with confidence.", "The gap depends on the order: in r²SCAN+rVV10 and on the same k-points, another state, with a net moment of 4.0 μB per formula unit, has a gap that is 0.13 eV narrower."]}, "run_times": {"this_property": ["HSE06 single point with band energies (18 atoms, 18 k-points, bands at 4 k-points, spin-polarised): 12 min on 16 vCPUs (Intel Xeon).", "HSE06 single point with band energies (18 atoms, 18 k-points, bands at 4 k-points, spin-polarised): 5.0 min on 32 vCPUs (Intel Xeon).", "PBEsol+U single point, 3 runs (18 atoms, 2×2×2 k-mesh, spin-polarised): 20 to 83 s each on 4 vCPUs (Intel Xeon), summing to 2.7 min.", "PBEsol+U search for the lowest filling of the orbitals (18 atoms, 2×2×2 k-mesh, spin-polarised, light settings): 1.7 min on 4 vCPUs (Intel Xeon).", "r²SCAN+rVV10 single point with independent-particle optics, stopped by an error (18 atoms, 196 k-points, 130 empty bands, spin-polarised): 3.3 min on 16 vCPUs (Intel Xeon).", "r²SCAN+rVV10 single point with independent-particle optics, 2 runs (18 atoms, 196 k-points, spin-polarised): 4.5 min (1 k-point for the optics, 54 empty bands) and 80 min (130 empty bands, k·p interpolation between the k-points) on 16 vCPUs (Intel Xeon).", "Together these used 29 vCPU-hours."]}}